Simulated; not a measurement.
{"material": "amorphous Co₈₂Zr₇B₆Fe₅", "nominal_atomic_percent": {"B": 6.0, "Co": 82.0, "Fe": 5.0, "Zr": 7.0}, "how_its_cells_were_made": "The learned potential PET-OMat-S 1.0 cooled 4 melts of about 100 atoms (starting temperature 2500 to 2900 K) at 68 to 81 K/ps, with its pressure corrected to DFT's, to 45% of their starting temperature, and then to 300 K in a few ps. VASP, in r²SCAN at one k-point, with collinear spin from a ferromagnetic start, then relaxed each glass's atoms and volume at 0 K. So fast a quench leaves more disorder than a real glass has, and the composition may really crystallise or unmix.", "cell": "Number 3 of 4. One cell's values scatter about the glass's.", "atoms_in_the_cell": {"B": 6, "Co": 82, "Fe": 5, "Zr": 7}, "structure": {"method": "A learned potential's quench, relaxed in r²SCAN by VASP.", "cubic_cell_side_angstrom": 10.461, "positions_angstrom": {"B": [[0.93, 9.35, 7.79], [4.62, 2.85, 8.16], [8.1, 2.11, 4.53], [6.94, 6.6, 8.59], [3.93, 8.94, 4.12], [1.47, 3.38, 2.39]], "Co": [[3.74, 7.05, 7.58], [10.3, 9.13, 9.44], [2.87, 2.02, 7.37], [9.31, 5.25, 1.16], [8.82, 7.27, 9.62], [8.97, 5.82, 5.82], [1.73, 5.94, 7.25], [8.47, 3.32, 6.15], [8.55, 5.44, 8.09], [2.09, 10.45, 9.1], [10.09, 3.79, 9.63], [5.97, 6.03, 6.84], [7.95, 7.65, 7.06], [5.73, 8.14, 8.02], [6.19, 1.47, 5.12], [2.77, 5.83, 9.41], [10.4, 4.27, 7.07], [1.23, 1.27, 2.07], [2.05, 3.94, 6.02], [7.72, 1.11, 7.21], [8.75, 1.17, 1.3], [7.26, 5.67, 10.42], [7.82, 7.27, 1.63], [10.3, 9.83, 2.1], [7.94, 3.33, 0.27], [1.79, 3.9, 8.5], [3.18, 0.47, 1.15], [0.92, 6.03, 4.99], [2.51, 4.4, 3.73], [7.24, 0.68, 3.07], [0.22, 10.05, 4.45], [1.87, 7.93, 8.84], [4.01, 1.24, 9.49], [8.43, 9.42, 0.59], [6.18, 3.22, 6.83], [4.35, 3.13, 5.23], [8.52, 8.91, 3.16], [10.3, 7.35, 7.47], [4.69, 4.84, 3.11], [5.43, 6.64, 1.32], [4.82, 8.07, 5.76], [8.23, 10.33, 5.05], [9.62, 1.36, 3.37], [4.05, 8.67, 2.16], [3.8, 9.66, 7.58], [1.56, 0.24, 6.51], [9.14, 6.41, 3.39], [6.02, 10.32, 8.88], [0.35, 6.04, 9.5], [10.15, 7.56, 1.1], [6.26, 9.06, 1.82], [2.25, 9.73, 3.27], [0.87, 5.55, 2.42], [7.27, 7.55, 4.88], [6.45, 9.71, 6.48], [8.09, 9.38, 8.53], [5.1, 1.17, 7.19], [0.71, 7.86, 3.21], [8.25, 3.16, 8.4], [6.27, 4.46, 8.73], [9.69, 9.74, 6.81], [7.12, 5.16, 2.28], [5.01, 6.18, 9.46], [6.25, 2.21, 9.12], [3.55, 5.33, 1.19], [3.95, 0.11, 5.42], [3.73, 5.79, 5.37], [4.01, 4.62, 7.44], [2.01, 7.02, 0.88], [5.56, 2.7, 3.12], [3.9, 3.69, 9.83], [1.54, 4.42, 0.49], [9.92, 1.52, 5.68], [1.61, 9.25, 0.79], [6.66, 8.07, 10.14], [0.15, 0.65, 0.08], [4.48, 0.61, 3.18], [1.89, 2.21, 10.24], [7.81, 2.96, 2.56], [8.27, 1.0, 9.58], [5.65, 4.0, 0.84], [10.23, 3.01, 1.4]], "Fe": [[3.49, 2.83, 1.76], [6.02, 9.49, 4.14], [2.87, 6.88, 3.26], [5.37, 7.07, 3.65], [9.65, 8.0, 5.15]], "Zr": [[4.08, 8.72, 10.08], [6.81, 4.68, 4.76], [2.05, 1.81, 4.45], [2.06, 8.32, 5.75], [5.95, 1.1, 0.89], [0.1, 1.58, 8.12], [10.01, 3.88, 4.09]]}}, "density": {"method": "The volume that VASP's r²SCAN gave after the learned potential's quench.", "known_error": "Against 31 measured amorphous metals it was 3% high on average, and its root-mean-square error in a change was 9%.", "g_per_cm3": 8.44}}